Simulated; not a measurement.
{"formula": "V2O5", "space_group": "Pmmn", "property": "thermal expansion", "method": {"name": "the quasi-harmonic approximation to first order (Grüneisen's relation), by finite displacements in r²SCAN+rVV10", "program": "The DFT code for the forces and stresses, with our own scripts for the phonons and their sums", "known_error": "In our test of r²SCAN on 31 insulators without moments, mostly simple and all bonded in three dimensions, the mean coefficient near 300 K was typically 9% from the measured one, and nine in ten were within 20%, while the seven whose axes were compared, all uniaxial, were typically 1 × 10⁻⁶/K off along an axis and 4 at worst, which a crystal that expands more may exceed."}, "notes": ["The phonons are frozen waves at 9 special wavevectors, in supercells of up to 56 atoms, with the crystal pulled and pushed by up to 0.8%.", "The modes and the stiffness are kept as at 0 K, so above 300 K a real crystal's coefficient usually rises further than these do.", "The listed modes are at the volume of 0 K, and their Grüneisen parameters are for pressure from all sides. A single mode's is less sure than a group's, above all at a low frequency.", "Left out are defects, melting and other changes of phase, and any anharmonicity beyond the modes' shift with strain.", "A mean coefficient is over the directions, and at one temperature unless a range is named. The bulk moduli are Reuss's bound. Those at 0 and 300 K are the static lattice's at those temperatures' volumes, so they have only the softening that comes from swelling. The modes are grouped by frequency, and their Grüneisen parameters are weighted by heat capacity. Those, the thermal pressures and any compliances are at the volume of 0 K with zero-point motion, and the mean coefficient is the thermal pressure over three times the modulus there.", "Wavevectors q are in the reciprocal axes of the conventional cell.", "The remaining notes are on the crystal's structure and ground state.", "A real form can lie above another if it is made at high pressure or temperature. DFT can also misrank two forms, as r²SCAN puts rutile above anatase, and hcp Co above bcc.", "In our tests on thirteen oxides of pentavalent V, the gap in r²SCAN was from 13% narrower than the measured one to 30% wider, and more often wider."], "caution": "Some of these results are doubtful; see the notes after them.", "values": {"mean_linear_expansion_at_300_K_1e-6_per_K": 12.6, "expansion_by_axis_at_300_K_1e-6_per_K": {"a": -0.7, "b": -4.4, "c": 43}, "thermal_pressure_by_axis_at_300_K_MPa_per_K": {"a": 0.97, "b": 1.3, "c": 1.7}, "compliances_at_0_K_per_TPa": null, "mean_linear_expansion_by_temperature_1e-6_per_K": {"100 K": null, "200 K": 11.7, "300 K": 12.6, "400 K": 13.0, "500 K": null, "700 K": null, "1000 K": null, "1300 K": null}, "mean_linear_expansion_from_300_to_1000_K_1e-6_per_K": null, "fully_quasi_harmonic_expansion_at_300_K_1e-6_per_K": null, "mean_gruneisen_parameter_at_300_K": 0.72, "mean_frequency_by_third_of_the_modes_cm-1": {"lowest": 154, "middle": 361, "highest": 756}, "gruneisen_parameter_by_third_of_the_modes": {"lowest": 1.3, "middle": 0.3, "highest": 0.1}, "part_of_mean_expansion_by_third_of_the_modes_1e-6_per_K": {"lowest": 10.4, "middle": 1.9, "highest": 0.3}, "thermal_pressure_at_300_K_MPa_per_K": 1.7, "zero_point_swelling_percent_of_volume": 0.49, "volume_at_300_K_Å3_per_atom": 12.49, "density_at_300_K_g_per_cm3": 3.45, "static_bulk_modulus_GPa": 48, "bulk_modulus_at_0_K_GPa": null, "bulk_modulus_at_300_K_GPa": null, "heat_capacity_at_constant_pressure_at_300_K_J_per_K_mol_atoms": 17.9, "specific_heat_at_300_K_J_per_g_K": 0.689, "calculated_wavevectors": [{"at": "q = (0, 1/2, 0)", "percent_of_zone": 6.2, "modes_as_cm-1_and_gruneisen_parameter": [[46, -0.9], [46, -0.9], [49, 2.5], [49, 2.5], [109, 1.1], [109, 1.1], [141, 2.4], [141, 2.4], [153, 0.5], [153, 0.5], [205, 1.42], [205, 1.42], [221, -0.65], [221, -0.65], [291, 0.46], [291, 0.46], [292, 0.95], [292, 0.95], [298, 0.29], [298, 0.29], [326, 0.65], [326, 0.65], [375, 0.16], [375, 0.16], [400, -0.03], [400, -0.03], [473, -0.2], [473, -0.2], [487, 0.41], [487, 0.41], [518, -0.02], [518, -0.02], [616, 0.04], [616, 0.04], [696, 0.14], [696, 0.14], [973, 0.38], [973, 0.38], [1018, -0.39], [1018, -0.39], [1035, -0.46], [1035, -0.46]]}, {"at": "q = (0, 1/2, 1/4)", "percent_of_zone": 12.5, "modes_as_cm-1_and_gruneisen_parameter": [[58, 5.4], [58, 5.4], [77, 2.2], [77, 2.2], [113, 2.7], [113, 2.7], [135, 2.2], [135, 2.2], [155, 0.9], [155, 0.9], [197, 1.14], [197, 1.14], [223, -0.62], [223, -0.62], [279, 0.6], [279, 0.6], [289, 0.43], [289, 0.43], [295, 0.34], [295, 0.34], [321, 0.59], [321, 0.59], [366, 0.03], [366, 0.03], [402, 0.22], [402, 0.22], [471, -0.22], [471, -0.22], [485, 0.35], [485, 0.35], [511, -0.1], [511, -0.1], [564, -0.2], [564, -0.2], [694, 0.1], [694, 0.1], [834, 0.02], [834, 0.02], [1061, -0.19], [1061, -0.19], [1089, -0.03], [1089, -0.03]]}, {"at": "q = (0, 1/2, 1/2)", "percent_of_zone": 6.2, "modes_as_cm-1_and_gruneisen_parameter": [[90, 3.8], [90, 3.8], [100, 6.8], [100, 6.8], [101, 2.9], [101, 2.9], [129, 1.2], [129, 1.2], [156, 1.2], [156, 1.2], [196, 1.66], [196, 1.66], [225, -0.57], [225, -0.57], [265, 0.22], [265, 0.22], [286, 0.37], [286, 0.37], [292, 0.42], [292, 0.42], [316, 0.52], [316, 0.52], [361, -0.01], [361, -0.01], [408, 0.52], [408, 0.52], [470, -0.25], [470, -0.25], [483, 0.28], [483, 0.28], [501, -0.18], [501, -0.18], [540, -0.19], [540, -0.19], [691, 0.07], [691, 0.07], [797, 0.06], [797, 0.06], [1082, -0.03], [1082, -0.03], [1098, -0.03], [1098, -0.03]]}, {"at": "q = (1/4, 1/2, 0)", "percent_of_zone": 12.5, "modes_as_cm-1_and_gruneisen_parameter": [[90, 2.9], [90, 2.9], [103, 0.7], [103, 0.7], [147, 3.0], [147, 3.0], [175, 1.45], [175, 1.45], [192, -0.15], [192, -0.15], [219, 0.66], [219, 0.66], [227, 0.88], [227, 0.88], [297, 0.24], [297, 0.24], [316, 0.62], [316, 0.62], [320, 0.24], [320, 0.24], [355, 0.06], [355, 0.06], [379, 0.25], [379, 0.25], [419, 0.24], [419, 0.24], [434, 0.06], [434, 0.06], [469, -0.1], [469, -0.1], [522, 0.08], [522, 0.08], [579, 0.46], [579, 0.46], [806, 0.34], [806, 0.34], [903, 0.42], [903, 0.42], [1016, -0.42], [1016, -0.42], [1028, -0.46], [1028, -0.46]]}, {"at": "q = (1/4, 1/2, 1/4)", "percent_of_zone": 25.0, "modes_as_cm-1_and_gruneisen_parameter": [[76, 3.3], [76, 3.3], [114, 1.5], [114, 1.5], [123, 1.5], [123, 1.5], [170, 1.44], [170, 1.44], [183, -0.02], [183, -0.02], [209, 0.2], [209, 0.2], [226, 1.03], [226, 1.03], [292, 0.24], [292, 0.24], [313, 0.2], [313, 0.2], [326, 0.7], [326, 0.7], [356, 0.15], [356, 0.15], [386, 0.46], [386, 0.46], [411, 0.13], [411, 0.13], [434, 0.1], [434, 0.1], [468, -0.12], [468, -0.12], [517, 0.04], [517, 0.04], [574, 0.38], [574, 0.38], [772, 0.15], [772, 0.15], [852, 0.14], [852, 0.14], [1054, -0.16], [1054, -0.16], [1064, -0.09], [1064, -0.09]]}, {"at": "q = (1/4, 1/2, 1/2)", "percent_of_zone": 12.5, "modes_as_cm-1_and_gruneisen_parameter": [[87, 4.2], [87, 4.2], [94, 2.7], [94, 2.7], [123, 1.3], [123, 1.3], [164, 0.9], [164, 0.9], [169, -0.3], [169, -0.3], [204, 0.12], [204, 0.12], [219, 0.85], [219, 0.85], [286, 0.19], [286, 0.19], [313, 0.22], [313, 0.22], [335, 0.97], [335, 0.97], [354, 0.17], [354, 0.17], [389, 0.37], [389, 0.37], [411, 0.44], [411, 0.44], [429, -0.01], [429, -0.01], [466, -0.15], [466, -0.15], [512, 0.0], [512, 0.0], [570, 0.3], [570, 0.3], [747, 0.1], [747, 0.1], [832, 0.13], [832, 0.13], [1074, -0.01], [1074, -0.01], [1083, -0.02], [1083, -0.02]]}, {"at": "q = (1/2, 1/2, 0)", "percent_of_zone": 6.2, "modes_as_cm-1_and_gruneisen_parameter": [[133, 2.4], [133, 2.4], [141, 0.5], [141, 0.5], [159, 2.1], [159, 2.1], [165, 3.6], [165, 3.6], [183, -0.21], [183, -0.21], [240, 0.79], [240, 0.79], [241, 0.92], [241, 0.92], [301, 0.02], [301, 0.02], [331, 0.08], [331, 0.08], [341, 0.05], [341, 0.05], [376, 0.12], [376, 0.12], [397, 0.21], [397, 0.21], [424, 0.25], [424, 0.25], [442, -0.03], [442, -0.03], [487, 0.29], [487, 0.29], [525, 0.19], [525, 0.19], [578, 0.62], [578, 0.62], [810, 0.42], [810, 0.42], [871, 0.39], [871, 0.39], [1018, -0.42], [1018, -0.42], [1020, -0.44], [1020, -0.44]]}, {"at": "q = (1/2, 1/2, 1/4)", "percent_of_zone": 12.5, "modes_as_cm-1_and_gruneisen_parameter": [[103, 2.1], [103, 2.1], [128, 1.8], [128, 1.8], [141, 1.6], [141, 1.6], [147, 0.5], [147, 0.5], [175, -1.13], [175, -1.13], [221, 0.49], [221, 0.49], [224, 0.61], [224, 0.61], [296, 0.06], [296, 0.06], [345, 0.54], [345, 0.54], [360, 0.57], [360, 0.57], [382, 0.24], [382, 0.24], [400, 0.31], [400, 0.31], [424, 0.24], [424, 0.24], [439, 0.02], [439, 0.02], [479, 0.22], [479, 0.22], [520, 0.14], [520, 0.14], [574, 0.54], [574, 0.54], [788, 0.25], [788, 0.25], [852, 0.22], [852, 0.22], [1045, -0.13], [1045, -0.13], [1050, -0.16], [1050, -0.16]]}, {"at": "q = (1/2, 1/2, 1/2)", "percent_of_zone": 6.2, "modes_as_cm-1_and_gruneisen_parameter": [[91, -0.9], [91, -0.9], [91, 3.1], [91, 3.1], [99, -2.8], [99, -2.8], [146, 0.4], [146, 0.4], [171, -1.18], [171, -1.18], [205, 0.44], [205, 0.44], [211, 0.5], [211, 0.5], [292, 0.14], [292, 0.14], [351, 0.61], [351, 0.61], [375, 0.83], [375, 0.83], [386, 0.26], [386, 0.26], [409, 0.65], [409, 0.65], [426, 0.31], [426, 0.31], [436, 0.01], [436, 0.01], [470, 0.1], [470, 0.1], [516, 0.07], [516, 0.07], [571, 0.46], [571, 0.46], [774, 0.21], [774, 0.21], [841, 0.18], [841, 0.18], [1065, 0.01], [1065, 0.01], [1071, -0.01], [1071, -0.01]]}]}, "measured": ["The measured heat capacity is 18.23 J/(K·mol of atoms), at 298 K, by drop calorimetry (Cook, Journal of the American Chemical Society, 1947).", "Measured: bulk modulus 50 GPa.", "Measured: density 3.4 g/cm³ (α).", "Measured: density 3.36 g/cm³ (shcherbinaite, synthetic).", "Measured: heat capacity 127.7 J/(mol K) (298 K).", "Measured: heat capacity 127.7 J/(mol K), or 18.24 J/(K·mol of atoms) (298 K).", "Measured: heat capacity 31 cal/(mol K) (298 K).", "Measured: linear thermal expansion coefficient 17.2 10⁻⁶/K (303 to 902 K, X-ray powder diffraction).", "Measured: linear thermal expansion coefficient 35.2 10⁻⁶/K (along c, 303 to 902 K, X-ray powder diffraction).", "Measured: volume 12.91 Å³/atom (diffraction).", "Measured: volume 12.65 Å³/atom (diffraction)."], "structure": {"origin_choice": 2, "cell": {"a": 3.535, "b": 11.563, "c": 4.222}, "sites": [["V", "4e", 0.25, 0.1018, 0.1119], ["O", "2a", 0.25, 0.25, 0.0065], ["O", "4e", 0.25, 0.1032, 0.4852], ["O", "4e", 0.25, 0.5687, 0.9962]], "relaxed_in": "r²SCAN+rVV10", "starting_structure": "a measured one from the Crystallography Open Database"}, "ground_state": {"method": "r²SCAN+rVV10", "program": "dft", "energy_above_hull_meV_per_atom": 13, "magnetic_order": "none"}, "notes_on_the_results": {"notes": ["As a check, a set that samples the zone more coarsely (one special wavevector, in a supercell of 56 atoms) gives a mean coefficient of 12.2 × 10⁻⁶/K and a mean Grüneisen parameter of 0.70. Along an axis the two sets' coefficients differ by up to 2.0 × 10⁻⁶/K. Both sets were chosen by the learned potentials PET-OMAD and PET-MAD, which give 42.4 and 11.6 × 10⁻⁶/K for the mean coefficient, on structures that the potentials relaxed and DFT didn't.", "By 500 K its length along an axis has changed by over 1.7%, beyond which this first-order theory isn't trusted. At face value, and if the crystal stays solid, its mean coefficients in 10⁻⁶/K are 13.2 at 500 K, 13.4 at 700 K, 13.5 at 1000 K, 13.6 at 1300 K and an average of 13.3 from 300 to 1000 K, none of which is counted as a result.", "At 100 K these wavevectors give a mean coefficient of 8.8 × 10⁻⁶/K, which may be far off and isn't counted as a result, since they stand poorly for the lowest modes.", "The full quasi-harmonic approximation, which lets the crystal soften as it swells, gives 15.6 × 10⁻⁶/K, which differs by over 15%, and so isn't counted as a result. In our test on alkali halides it was 30 to 60% above measurement in PBEsol, and 10 to 25% in r²SCAN, while the first-order value was within 10% in both. Here the full approximation takes each frequency as a straight line in the strain. In our test on seven cubic crystals, a fifth to a third of its rise over the first-order value came from that simplification.", "In the coarser set of wavevectors, the Grüneisen parameters of the groups of modes differ by up to 0.04, and their mean frequencies by up to 3%.", "Modes with a negative Grüneisen parameter cancel 8% of what the rest adds to the mean coefficient. In the coarser set that share is 4%.", "The bulk modulus changes far more steeply with the volume than a crystal's usually does. So only the static one is counted as a result, and the coefficients, which are divided by that at 0 K, are less sure.", "In DFT the crystal has no imaginary mode at the wavevectors that were calculated for these numbers, near the volume that zero-point motion gives it. It is stable throughout the zone in the learned potentials PET-OMAD and PET-MAD, on structures that the potentials relaxed and DFT didn't. But in the learned potential PET-OMat, which relaxes the structure in place of DFT, the crystal doesn't keep its structure. None of the distortions that DFT tried, frozen in with nothing relaxed, lowers its energy noticeably. If it has a very soft mode after all, so few wavevectors miss what that adds.", "A separate calculation of its harmonic spectrum, by frozen waves, found no imaginary mode at its own wavevectors.", "The remaining notes are on the crystal's structure and ground state.", "The crystal's relaxation began in space group Pmn2_1 with 14 atoms in the primitive cell, and ended within 0.03 Å of the higher symmetry of space group Pmmn.", "The crystal lies 13 meV per atom above another structure of this formula, one from our own calculations in space group P4/n."]}, "run_times": {"this_property": ["The learned potential PET-OMAD, relaxation, and quasi-harmonic phonons in supercells (14-atom unit cell): 2.2 min on 4 vCPUs (AMD EPYC).", "The learned potential PET-MAD, relaxation, and quasi-harmonic phonons in supercells (14-atom unit cell): 2.6 min on 4 vCPUs (Intel Xeon).", "The learned potential PET-OMat, relaxation (14 atoms): 9 s on 4 vCPUs (Intel Xeon).", "The learned potential PET-MAD, search for soft phonons and shears in small supercells, with nothing relaxed (14-atom unit cell, 8 irreducible q-points): 35 s on 4 vCPUs (Intel Xeon).", "The learned potential PET-OMat, search for soft phonons and shears in small supercells, with nothing relaxed (14-atom unit cell, 8 irreducible q-points): 35 s on 4 vCPUs (Intel Xeon).", "r²SCAN+rVV10 single point, 448 runs: from 9 s (28 atoms, 112 k-points) to 1.7 min (56 atoms, 48 k-points) on 16 vCPUs, summing to 5.7 h.", "r²SCAN+rVV10 single point, 30 runs (14 atoms, 140 k-points): 9 to 15 s each on 4 vCPUs (AMD EPYC), summing to 6.0 min.", "Together these used 91 vCPU-hours."]}}